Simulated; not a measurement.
{"formula": "W4MoCr5", "space_group": "P4/mmm", "property": "relaxed structure and formation energy", "method": {"name": "r²SCAN", "program": "dft", "known_error": "On magnetic metals in our tests, it missed measured formation enthalpies by 0.08 eV per atom and volumes by 2% on average. Its competing phases and elements may have used any of our builds. Put on one zero, their energies agreed within 0.13 meV per atom in nine of ten, but about one magnetic run in fifty ended in another state."}, "notes": ["A learned potential took the relaxation's first steps, and DFT finished it. No distortion of lower symmetry was looked for, except any that an order of spins or orbitals brings, so the crystal may be unstable against one.", "The values with spin–orbit coupling rest on a further run, with no atom moved and the spins started along c. All the others leave it out.", "The hull is built from a list of measured and predicted phases of these elements, in the same method. Most of those were relaxed by a learned potential and then loosely by DFT, which in a few left the potential's cell as it was.", "In our tests the cohesive energies of 22 transition metals missed by 0.4 eV per atom on average, and a compound carries its elements' errors in proportion.", "The states at the Fermi level are averaged over about 0.1 eV.", "A label such as W1 counts that element's sites, in the structure's order.", "The formation energy is relative to bcc W, bcc Mo and antiferromagnetic bcc Cr.", "Our list of phases has no other structure of this formula, so none was compared.", "r²SCAN puts the magnetic metals Cr, Fe and Co too low in energy beside many of their compounds, so one that has been made can seem unstable, most of all where that element is among its competing phases. In our tests, the formation energies of CoSb, Co₂P, Zr₂Co, HfCo₂, FeGe, FeSi and Cr₃Si lay about 0.1 to 0.2 eV per atom above measured ones, but those of Pt's alloys with Cr or Fe (CrPt₃, FePt, FePt₃ and Fe₃Pt) lay about as far below."], "caution": "Some of these results are doubtful; see the notes after them.", "values": {"formation_energy_eV_per_atom": 0.152, "energy_above_hull_meV_per_atom": 154, "cohesive_energy_eV_per_atom": 5.34, "band_gap_eV": 0.0, "states_at_fermi_level_per_eV_per_atom": 0.44, "unenhanced_sommerfeld_coefficient_mJ_per_K2_per_mol_of_atoms": 1.04, "density_g_per_cm3": 13.31, "volume_Å3_per_atom": 13.62, "magnetic_order": "ferrimagnetic", "kind_of_order_is_decided_in_this_method": false, "net_moment_μB_per_formula_unit": 0.42, "formation_energy_with_spin_orbit_eV_per_atom": 0.159, "band_gap_with_spin_orbit_eV": 0.0, "dimensions_of_bonding": 3, "is_polar": false, "nearest_neighbours_Å": {"Mo–Cr": 2.6, "W–Cr": 2.61}, "neighbours": {"W1": "8 Cr at 2.61 Å, 1 Mo at 3.01 Å and 5 W at 3.01 Å", "W2": "8 Cr at 2.61 Å and 6 W at 3.01 Å", "Mo": "8 Cr at 2.60 Å, 2 W at 3.01 Å and 4 Mo at 3.01 Å", "Cr1": "8 W at 2.61 Å and 6 Cr at 3.01 Å", "Cr2": "4 Mo at 2.60 Å, 4 W at 2.61 Å and 6 Cr (1 at 3.00, 4 at 3.01 and 1 at 3.02 Å)", "Cr3": "8 W at 2.61 Å and 6 Cr (5 at 3.01 and 1 at 3.02 Å)"}, "lowest_mixture_of_other_formulas": [{"formula": "Cr", "share_of_atoms": 0.5}, {"formula": "W7Mo", "space_group": "R-3m", "share_of_atoms": 0.4, "formation_energy_eV_per_atom": -0.003, "structure_is_from": "Alexandria"}, {"formula": "WMo", "space_group": "Pm-3m", "share_of_atoms": 0.1, "formation_energy_eV_per_atom": -0.008, "structure_is_from": "OQMD"}], "energy_above_that_mixture_meV_per_atom": 154}, "structure": {"cell": {"a": 3.008, "c": 15.052}, "sites": [["W", "2g", 0, 0, 0.1998], ["W", "2g", 0, 0, 0.4], ["Mo", "1a", 0, 0, 0], ["Cr", "1d", 0.5, 0.5, 0.5], ["Cr", "2h", 0.5, 0.5, 0.0996], ["Cr", "2h", 0.5, 0.5, 0.2999]], "relaxed_in": "r²SCAN", "before_relaxation": {"source": "a calculated one from the Alexandria database", "space_group": "P4/mmm", "cell": {"a": 3.028, "c": 15.139}, "sites": [["W", "2g", 0, 0, 0.1998], ["W", "2g", 0, 0, 0.4], ["Mo", "1a", 0, 0, 0], ["Cr", "1d", 0.5, 0.5, 0.5], ["Cr", "2h", 0.5, 0.5, 0.0996], ["Cr", "2h", 0.5, 0.5, 0.3]]}}, "notes_on_the_results": {"notes": ["The magnetic order is undecided, since the lowest states are too close to rank with confidence. DFT often gives a metal weak moments that the real one lacks, so this one's may not be real.", "Its states at the Fermi level have no value with spin–orbit coupling, since the ground state and the further runs with it and without it don't all have the same net moment, which may or may not be the coupling's doing.", "Spin–orbit coupling takes its largest spin moment from 0.41 to 0.23 μB."]}, "run_times": {"relaxation_and_ground_state": ["The learned potential PET-OMat, first guess at the structure, which DFT may not use (10 atoms): 9 s on 4 vCPUs (AMD EPYC).", "r²SCAN single point, 18 runs: from 10 s (10 atoms, 256 k-points, light settings) to 69 s (20 atoms, 128 k-points, spin-polarised, light settings) on 4 vCPUs (AMD EPYC), summing to 10 min.", "r²SCAN single point (10 atoms, 676 k-points, spin-polarised): 15 s on 16 vCPUs (AMD EPYC).", "r²SCAN relaxation, 4 runs (10 atoms, 288 k-points, spin-polarised): from 19 s (4 steps) to 34 s (8 steps) on 16 vCPUs (AMD EPYC), summing to 99 s.", "r²SCAN single point (10 atoms, 256 k-points, spin-polarised, light settings): 47 s on 4 vCPUs (AMD EPYC).", "r²SCAN single point, 2 runs (20 atoms, 128 k-points, spin-polarised, light settings): 33 to 40 s each on 16 vCPUs (AMD EPYC).", "r²SCAN single point with band energies (10 atoms, 676 k-points, bands at 169 k-points, spin-polarised): 18 s on 16 vCPUs (AMD EPYC).", "r²SCAN single point with density of states (10 atoms, 162 k-points, 1,296-point k-mesh for the density of states, spin-polarised): 16 s on 16 vCPUs (AMD EPYC).", "r²SCAN+SOC single point with density of states (10 atoms, 162 k-points, 1,296-point k-mesh for the density of states): 44 s on 16 vCPUs (AMD EPYC).", "Together these used 1.9 vCPU-hours."]}}